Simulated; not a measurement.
{"fragment": "CH3CH2I", "formula": "C2H5I", "covered_by": "Me-amd*, 4 in the cell, or 2.5 a nm²", "abbreviations": {"Me-amd": "N,N'-dimethylacetamidinate, C4H9N2"}, "face": "Ir(111)", "about": "Part of a network of reactions for the thermal atomic layer deposition of Ir on itself. The slab was cut from the crystal at rev-vdW-DF2's lattice (a = 3.859 Å), and is 11.1 Å thick, with its lowest 67% of atoms held. In rev-vdW-DF2's tests of this slab with Cl, CO and an adatom, a finer k-mesh than the energies' moved an energy of adsorption by up to 0.02 eV (1.0%), a wider cell (where the site was the same) by 0.05 eV (2.3%), and more held layers by 0.06 eV (2.9%), where the percentages are of those energies' mean size.", "method": "Plane-wave PAW DFT in our DFT code. rev-vdW-DF2 made the structures and vibrations, from starts that learned potentials proposed, and r²SCAN+rVV10, optB88-vdW and RPBE are single points on those structures. optB88-vdW is close kin to rev-vdW-DF2, so their agreement shows little. RPBE has no dispersion, so it binds large fragments too weakly, to the slab and to each other. A star marks what is adsorbed. Energies are electronic, with no zero-point energy unless they say so. PET-MAD ran with D3 dispersion. The slab is Ir150, with its lowest 100 atoms held, in a cell of 1.61 nm² by 30 Å, with a dipole correction. Its k-mesh is 2×2 shifted for structures and 3×3 shifted for energies, which are extrapolated from a Gaussian smearing of 0.2 eV. Each energy had a search for lower electronic states. rev-vdW-DF2's also tested for a magnet, and the other methods have spin only where it found one. In a bond or a structure the slab's atoms are marked (s) and the layer's (l), and z is from the slab's highest atom under the layer alone. Atoms count as bonded within 1.22 times the sum of their covalent radii plus 0.1 Å, and hollows of different stacking aren't told apart. Wavenumbers are with the slab held still, so by the reduced mass the stretch of a bond to one of its atoms is too low, by up to about half where that atom is much the lighter. The layer is held still too, so the stretch of a heavy atom's bond to one of its light atoms can be several times too low. The layer's copies are spectators, and whatever the equation names is added to them. Every structure has that same count, which stay whole on the slab but are arranged anew, and its energy is taken against the layer alone, as its own search arranged it, which needn't be the lowest way. What is added can squeeze the spectators into the rest of a small cell, which can cost more than on a wide face at this coverage. Only a metal atom that is added, bare or in a complex, may bond to spectators, and not if one of its ligands is their like. Any other bond to one counts as another species, and so as another step. Whether such a layer would form, or last at a process's temperature, isn't tested here.", "the_layer_alone_in_rev-vdW-DF2": {"copies_by_their_bonds": {"N to 1 Ir (×2)": 4}}, "known_errors": ["Against 9 binding energies of H, O and small molecules on Ru, Rh and Ir, derived from measurements, the mean absolute error was 0.33 eV (29% of the mean size) in rev-vdW-DF2, 0.49 (43%) in r²SCAN+rVV10, 0.33 (29%) in optB88-vdW and 0.29 (25%) in RPBE. In rev-vdW-DF2, all of them were too strong. RPBE's error is mostly that of NH₃ and two alkanes, which it binds too weakly or not at all. In rev-vdW-DF2, 7 differences between them of over 0.2 eV (0.61 on average) were 25% off, and 100% had the right sign. So rev-vdW-DF2 missed our pass mark (0.2 eV and 25%, with differences under 50% off and 85% right in sign). Trends between faces are barely tested. No measured case had a halogen, a precursor or a large ligand, or was on Mo or a compound.", "That check is of clean faces. Among spectators only two values were checked, water's binding among O on Ru and CO's barrier to burning among O on Rh (with 0.44 of a layer, against the measured 0.5), and the mean absolute error was 0.18 eV (20% of the mean size) in rev-vdW-DF2, 0.33 (37%) in r²SCAN+rVV10, 0.18 (21%) in optB88-vdW and 0.27 (30%) in RPBE. These are too few for a pass.", "A lower arrangement may exist. A fragment that is no step's reactant has seldom had such a start.", "Of 161 random states and tops on covered faces, a search twice as long from another seed found one lower by over 0.1 eV for 29 (18%), by 1.12 eV at most, and only a higher one for 25. It found one for 1 of the 2 that had none.", "In 14 random cases with no spin in the narrower cells, VASP's r²SCAN+rVV10 gave the saddles' heights over their two ends within 0.008 eV of this program's on average (1.0% of their mean size), and 0.04 eV at worst."], "search": "The learned potential PET-MAD relaxed 73 starts, and then 32 changes to the lowest. Another learned potential relaxed the lowest again. DFT relaxed 5 of the proposed structures. The given state is from one that was taken from the path of a step.", "reaction": "CH3CH2I(g) → CH3CH2I*", "its_energy_eV": {"clean": {"rev-vdW-DF2": -1.17, "r²SCAN+rVV10": -1.42, "optB88-vdW": -1.13, "RPBE": -0.15}}, "in_rev-vdW-DF2": {"bonded": "I to 3 Ir", "bonded_on_the_clean_face": "I to 3 Ir", "bonds_to_the_slab_Å": {"I8–Ir(s)": [2.74, 2.76, 3.05]}, "own_bonds_Å": {"C1–H2": 1.1, "C1–H3": 1.1, "C1–H4": 1.1, "C1–C5": 1.5, "C5–H6": 1.1, "C5–H7": 1.1, "C5–I8": 2.29}, "bader_charge_e": 0.17, "bader_charges_e": {"C1": 0.03, "H2": 0.04, "H3": -0.01, "H4": -0.02, "C5": -0.16, "H6": 0.0, "H7": 0.06, "I8": 0.23}, "work_function_eV": {"the_layer_alone": 3.1, "with_it": 2.95}, "wavenumbers_cm-1": "59 62 89 95 109 123 228 257 359 689 887 921 1025 1101 1193 1350 1396 1424 1425 2902 2939 2960 2979 3023", "to_the_nearest_spectators_Å": ["H3–H(l) 2.23", "I8–H(l) 3.07", "I8–N(l) 3.45"], "structure_Å": "C1 0.00 0.00 3.76; H2 -0.61 -0.12 2.85; H3 -0.10 -0.93 4.36; H4 -0.42 0.82 4.36; C5 1.44 0.25 3.40; H6 2.12 0.41 4.25; H7 1.86 -0.46 2.67; I8 1.57 2.22 2.24; Ir(s) 0.17 1.72 -0.09; Ir(s) 1.54 4.15 -0.13; Ir(s) 2.91 1.74 -0.10; H(l) -0.83 -2.96 3.83; H(l) 2.69 4.88 3.27; N(l) -1.38 4.00 2.05"}, "notes": ["Some of the clean face's values are from a cell of another width."], "run_times": ["a search for a fragment's layers with the learned potential PET-MAD (270 atoms): 10,262 s on 16 vCPUs (AMD EPYC).", "anneals by molecular dynamics, and relaxations with a learned potential, and not DFT (210 atoms): 48 s on one shared H100.", "relaxations with a learned potential, and not DFT, 2 runs (210 to 218 atoms): 1 s each on one shared H100.", "rev-vdW-DF2 relaxation of a slab in our DFT code, 9 runs (210 to 218 atoms): 171 to 1,492 s each on 16 vCPUs (AMD EPYC, Intel Xeon).", "rev-vdW-DF2 single point on a slab in our DFT code, with a search for lower electronic states, 2 runs (210 to 218 atoms): 859 to 1,086 s each on 32 vCPUs (AMD EPYC, Intel Xeon).", "a search for a fragment's poses with the learned potential PET-MAD (158 atoms): 838 s on 16 vCPUs (AMD EPYC).", "a search for a fragment's poses among spectators with the learned potential PET-MAD (218 atoms): 1,077 s on 16 vCPUs (AMD EPYC).", "r²SCAN+rVV10 single point on a slab in our DFT code, with a search for lower electronic states, 2 runs (210 to 218 atoms): 476 to 612 s each on 32 vCPUs (AMD EPYC, Intel Xeon).", "optB88-vdW single point on a slab in our DFT code, with a search for lower electronic states, 2 runs (210 to 218 atoms): 134 to 194 s each on 32 vCPUs (AMD EPYC, Intel Xeon).", "RPBE single point on a slab in our DFT code, with a search for lower electronic states, 2 runs (210 to 218 atoms): 149 to 217 s each on 32 vCPUs (AMD EPYC, Intel Xeon).", "rev-vdW-DF2 single point on a slab in our DFT code, with a search for lower electronic states (210 atoms): 254 s on 16 vCPUs (Intel Xeon).", "rev-vdW-DF2 force constants of an adsorbate by finite differences in our DFT code, 2 runs (218 atoms): 2,093 to 2,154 s each on 16 vCPUs (Intel Xeon)."]}